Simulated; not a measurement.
{"material": "W(110) on V₂C(111) (ζ-Fe₂N structure)", "family": "metal films on conducting carbides and nitrides", "design": {"metal": "W(110)", "substrate": "V2C(111)"}, "interface": "W(110) on V₂C(111) (ζ-Fe₂N structure)", "metal_structure": "bcc", "model": "A clean film on a clean face, at 0 K. It is strained to a common cell with at least six of its atoms to a layer, and never to a smaller one or a multiple of that, even where the two lattices match, so it usually meets the face at many different sites. The work of adhesion is the work to part them, or twice the metal's surface energy if that is less. The contact angle follows from it by the Young–Dupré equation.", "method": "r²SCAN+rVV10 with PAW at 450 eV, in the DFT code. The learned potential PET-MAD searched for the face's reconstruction and the film's placing, and DFT relaxed the lowest that it found, with the ceramic's lower half held and the film's outer layers rigid. There is no dipole correction. Each material's crystal and surface energy, and an insulator's band edges, were calculated once beforehand, and aren't among this design's timed runs.", "check_against_measurements": {"summary": "The work of adhesion was compared with published wetting, mostly read at second hand (Samsonov 1980, Xiao 1996, Nicholas 1998, Frage 2002, and others). Nearly all is of liquid drops, whose works were divided by 0.78, the median ratio of the liquids' measured tensions to the calculated surface energies. Only six pairs on these crystals were scored, too few for a verdict. Changes between Ag, Cu, Co and Ni on TiN were 0.89 J/m² off, against 1.68 for predicting none. The one change of substrate was 2.7 J/m² off, against a single doubtful angle for Co on ZrN, so the least change is supported only for a change of metal. On TiN and TiC, Ag, Cu, Co and Sn came out 0.5 to 1.2 J/m² too high. Pairs that reacted in the laboratory or were disputed were left out, though some are allowed here, such as Co on TiC. The angle was not scored, and the height is unchecked. Those six are all on the rock salt structure. Two that were found later, Cu on Mo₂C and Ag on Ti₂SnC, were missed by 0.1 and 0.2 J/m². The second was calculated to wet fully, so its value is just twice silver's surface energy. The other structures are unchecked, as are films of Sb, Bi and compounds.", "properties": {"work of adhesion": {"bar": "missed, with an error in a change of 1.30 J/m² where at most 0.45 was allowed, on 4 independent changes where 8 were needed", "least_change_taken_as_resolved": "1.5 J/m²"}}}, "work_of_adhesion_J_per_m2": 4.75, "work_to_part_J_per_m2": 4.75, "work_to_part_before_sides_relax_J_per_m2": 5.59, "work_to_part_by_PET_MAD_J_per_m2": 4.14, "given_back_as_sides_relax_J_per_m2": {"film": 0.42, "ceramic": 0.42}, "contact_angle_degrees": 78, "metal_surface_energy_J_per_m2": 3.91, "ceramic_surface_energy_mean_of_both_faces_J_per_m2": 3.33, "first_layer_above_highest_ceramic_atom_angstrom": 1.68, "first_layer_to_nearest_ceramic_atom": {"W–V": {"least_angstrom": 2.41, "mean_angstrom": 2.6, "film_atoms": 13, "film_atoms_near_the_least": 11, "near_means_within_angstrom": 0.35}, "W–C": {"least_angstrom": 2.17, "mean_angstrom": 2.8, "film_atoms": 13, "film_atoms_near_the_least": 5, "near_means_within_angstrom": 0.35}}, "in_the_top_angstrom_of_a_cell_of_the_bare_face": "3 V and 2 C", "area_angstrom2": 89.2, "film_principal_strains": [0.0145, -0.0429], "angle_as_laid_between_film_shortest_in_plane_bond_and_face_shortest_repeat_degrees": 21.9, "k_mesh": [4, 2, 1], "crystals": ["V₂C is indexed in Pbcn, with a = 4.503 Å, b = 5.727 Å, c = 4.994 Å, as DFT relaxed it. It started from the Crystallography Open Database's entry 1533881, which PET-MAD relaxed first."], "structure_relaxed_by_PET_MAD": {"cell_angstrom": [[6.724, 0.0, 0.0], [0.693, 13.264, 0.0], [0.0, 0.0, 27.465]], "elements": ["V", "V", "V", "V", "V", "V", "C", "C", "C", "C", "V", "V", "V", "V", "C", "C", "C", "C", "V", "V", "V", "V", "V", "V", "V", "V", "V", "V", "V", "V", "C", "C", "C", "C", "V", "V", "V", "V", "C", "C", "C", "C", "V", "V", "V", "V", "V", "V", "V", "V", "V", "V", "V", "V", "C", "C", "C", "C", "V", "V", "V", "V", "C", "C", "C", "C", "V", "V", "V", "V", "V", "V", "W", "W", "W", "W", "W", "W", "W", "W", "W", "W", "W", "W", "W", "W", "W", "W", "W", "W", "W", "W", "W", "W", "W", "W", "W", "W", "W", "W", "W", "W", "W", "W", "W", "W", "W", "W", "W", "W", "W", "W", "W", "W", "W", "W", "W", "W", "W", "W", "W", "W", "W", "W"], "positions_angstrom": [[2.548, 0.775, 5.5], [6.256, 7.407, 5.5], [5.268, 0.414, 6.039], [2.252, 7.047, 6.039], [4.353, 5.203, 6.28], [1.338, 11.836, 6.28], [2.402, 5.074, 6.149], [6.11, 11.706, 6.149], [3.93, 1.931, 6.113], [0.915, 8.563, 6.113], [0.477, 4.966, 6.545], [4.186, 11.598, 6.545], [2.511, 3.2, 6.836], [6.22, 9.832, 6.836], [0.526, 3.021, 6.844], [4.234, 9.653, 6.844], [5.784, 6.359, 6.992], [2.768, 12.991, 6.992], [5.3, 2.971, 7.198], [2.284, 9.604, 7.198], [0.631, 1.109, 7.429], [4.34, 7.741, 7.429], [3.469, 0.838, 7.928], [0.453, 7.47, 7.928], [2.506, 5.711, 8.219], [6.215, 12.343, 8.219], [5.359, 5.434, 8.692], [2.343, 12.066, 8.692], [0.711, 3.531, 8.929], [4.42, 10.163, 8.929], [5.45, 3.458, 9.151], [2.435, 10.09, 9.151], [0.234, 0.142, 9.151], [3.943, 6.774, 9.151], [3.465, 3.301, 9.323], [7.174, 9.933, 9.323], [5.548, 1.528, 9.7], [2.554, 8.162, 9.709], [2.128, 4.71, 9.807], [5.781, 11.296, 9.895], [3.568, 1.366, 9.907], [0.571, 8.002, 9.91], [1.59, 1.261, 10.162], [5.327, 7.899, 10.237], [0.699, 6.013, 10.29], [4.351, 12.646, 10.309], [3.532, 5.78, 10.812], [7.162, 12.401, 10.843], [5.55, 3.958, 11.105], [2.48, 10.64, 11.079], [1.747, 3.693, 11.399], [5.332, 10.314, 11.62], [3.692, 1.796, 11.9], [0.799, 8.377, 11.911], [7.05, 5.015, 11.913], [3.846, 11.768, 11.949], [1.67, 1.883, 12.272], [5.543, 8.351, 12.273], [6.418, 1.535, 12.253], [3.527, 8.164, 12.582], [5.695, 6.323, 12.575], [2.461, 13.191, 12.739], [5.144, 2.905, 12.885], [2.0, 9.534, 12.882], [3.751, 6.184, 12.839], [7.158, 12.97, 12.888], [1.775, 6.013, 12.992], [5.149, 12.777, 13.028], [3.714, 4.207, 13.028], [0.62, 11.017, 13.076], [7.016, 3.703, 13.361], [3.429, 10.685, 13.465], [11.993, 11.237, 15.292], [9.419, 12.28, 15.273], [6.904, 13.274, 15.044], [11.02, 14.319, 15.118], [8.478, 15.334, 15.217], [5.833, 16.418, 15.142], [9.947, 17.501, 15.276], [7.405, 18.642, 15.247], [11.571, 19.556, 14.975], [9.06, 20.611, 15.172], [6.595, 21.708, 14.361], [10.949, 22.45, 15.378], [7.75, 10.191, 15.315], [5.58, 9.761, 17.496], [9.785, 10.815, 17.537], [7.239, 11.823, 17.484], [11.448, 12.865, 17.445], [8.877, 13.875, 17.428], [6.349, 14.896, 17.419], [10.541, 15.904, 17.449], [7.961, 16.935, 17.462], [12.15, 17.966, 17.433], [9.613, 18.985, 17.456], [7.067, 20.023, 17.443], [11.3, 20.998, 17.477], [8.774, 22.021, 17.514], [11.838, 11.319, 19.73], [9.305, 12.34, 19.73], [6.772, 13.36, 19.73], [10.964, 14.38, 19.73], [8.431, 15.401, 19.73], [5.898, 16.421, 19.73], [10.089, 17.441, 19.73], [7.556, 18.462, 19.73], [11.748, 19.482, 19.73], [9.215, 20.502, 19.73], [6.682, 21.523, 19.73], [10.873, 22.543, 19.73], [7.647, 10.299, 19.73], [5.551, 9.789, 21.966], [9.743, 10.809, 21.966], [7.21, 11.829, 21.966], [11.401, 12.85, 21.966], [8.868, 13.87, 21.966], [6.335, 14.89, 21.966], [10.527, 15.911, 21.966], [7.994, 16.931, 21.966], [12.185, 17.952, 21.966], [9.652, 18.972, 21.966], [7.119, 19.992, 21.966], [11.311, 21.012, 21.966], [8.778, 22.033, 21.966]]}, "structure_relaxed_by_DFT": {"cell_angstrom": [[6.724, 0.0, 0.0], [0.693, 13.264, 0.0], [0.0, 0.0, 27.465]], "elements": ["V", "V", "V", "V", "V", "V", "C", "C", "C", "C", "V", "V", "V", "V", "C", "C", "C", "C", "V", "V", "V", "V", "V", "V", "V", "V", "V", "V", "V", "V", "C", "C", "C", "C", "V", "V", "V", "V", "C", "C", "C", "C", "V", "V", "V", "V", "V", "V", "V", "V", "V", "V", "V", "V", "C", "C", "C", "C", "V", "V", "V", "V", "C", "C", "C", "C", "V", "V", "V", "V", "V", "V", "W", "W", "W", "W", "W", "W", "W", "W", "W", "W", "W", "W", "W", "W", "W", "W", "W", "W", "W", "W", "W", "W", "W", "W", "W", "W", "W", "W", "W", "W", "W", "W", "W", "W", "W", "W", "W", "W", "W", "W", "W", "W", "W", "W", "W", "W", "W", "W", "W", "W", "W", "W"], "positions_angstrom": [[2.548, 0.775, 5.5], [6.256, 7.407, 5.5], [5.268, 0.414, 6.039], [2.252, 7.047, 6.039], [4.353, 5.203, 6.28], [1.338, 11.836, 6.28], [2.402, 5.074, 6.149], [6.11, 11.706, 6.149], [3.93, 1.931, 6.113], [0.915, 8.563, 6.113], [0.477, 4.966, 6.545], [4.186, 11.598, 6.545], [2.511, 3.2, 6.836], [6.22, 9.832, 6.836], [0.526, 3.021, 6.844], [4.234, 9.653, 6.844], [5.784, 6.359, 6.992], [2.768, 12.991, 6.992], [5.3, 2.971, 7.198], [2.284, 9.604, 7.198], [0.631, 1.109, 7.429], [4.34, 7.741, 7.429], [3.469, 0.838, 7.928], [0.453, 7.47, 7.928], [2.506, 5.711, 8.219], [6.215, 12.343, 8.219], [5.359, 5.434, 8.692], [2.343, 12.066, 8.692], [0.711, 3.531, 8.929], [4.42, 10.163, 8.929], [5.45, 3.458, 9.151], [2.435, 10.09, 9.151], [0.234, 0.142, 9.151], [3.943, 6.774, 9.151], [3.465, 3.301, 9.323], [7.174, 9.933, 9.323], [5.543, 1.522, 9.667], [2.558, 8.157, 9.73], [2.123, 4.713, 9.801], [5.776, 11.297, 9.886], [3.561, 1.378, 9.898], [0.571, 8.02, 9.934], [1.571, 1.284, 10.147], [5.329, 7.891, 10.241], [0.698, 6.023, 10.268], [4.336, 12.651, 10.255], [3.555, 5.768, 10.792], [7.165, 12.393, 10.811], [5.57, 3.951, 11.07], [2.477, 10.536, 11.11], [1.736, 3.69, 11.384], [5.31, 10.312, 11.591], [3.691, 1.783, 11.869], [0.79, 8.364, 11.95], [7.055, 5.018, 11.898], [3.824, 11.781, 11.885], [1.669, 1.9, 12.303], [5.563, 8.382, 12.364], [6.413, 1.519, 12.195], [3.571, 8.134, 12.566], [5.762, 6.356, 12.62], [2.458, 13.189, 12.689], [5.143, 2.884, 12.827], [1.992, 9.399, 13.157], [3.797, 6.176, 12.803], [7.159, 12.956, 12.832], [1.825, 5.944, 12.93], [5.148, 12.787, 12.963], [3.75, 4.203, 12.966], [0.608, 10.999, 12.957], [6.984, 3.661, 13.312], [3.429, 10.72, 13.399], [11.958, 11.244, 15.185], [9.397, 12.29, 15.186], [6.875, 13.258, 14.995], [11.017, 14.315, 15.045], [8.468, 15.305, 15.098], [5.822, 16.393, 15.079], [9.925, 17.469, 15.187], [7.393, 18.573, 15.173], [11.564, 19.513, 14.947], [9.033, 20.584, 15.046], [6.561, 21.608, 14.626], [10.892, 22.456, 15.258], [7.744, 10.195, 15.222], [5.567, 9.745, 17.378], [9.758, 10.792, 17.428], [7.223, 11.811, 17.395], [11.431, 12.842, 17.356], [8.868, 13.856, 17.353], [6.339, 14.873, 17.339], [10.52, 15.879, 17.359], [7.953, 16.905, 17.364], [12.127, 17.939, 17.356], [9.599, 18.965, 17.357], [7.05, 19.998, 17.333], [11.296, 20.98, 17.349], [8.753, 21.992, 17.393], [11.824, 11.302, 19.631], [9.291, 12.322, 19.631], [6.758, 13.342, 19.631], [10.95, 14.363, 19.631], [8.417, 15.383, 19.631], [5.884, 16.403, 19.631], [10.075, 17.424, 19.631], [7.542, 18.444, 19.631], [11.734, 19.464, 19.631], [9.201, 20.485, 19.631], [6.668, 21.505, 19.631], [10.859, 22.526, 19.631], [7.633, 10.281, 19.631], [5.537, 9.771, 21.867], [9.728, 10.792, 21.867], [7.195, 11.812, 21.867], [11.387, 12.832, 21.867], [8.854, 13.852, 21.867], [6.321, 14.873, 21.867], [10.512, 15.893, 21.867], [7.979, 16.914, 21.867], [12.171, 17.934, 21.867], [9.638, 18.954, 21.867], [7.105, 19.975, 21.867], [11.296, 20.995, 21.867], [8.763, 22.015, 21.867]]}, "run_times": ["search of a film's placings with PET-MAD (124 atoms): 112 s on 16 vCPUs (AMD EPYC).", "r²SCAN+rVV10 relaxation of a slab, 5 runs (52 to 124 atoms): 28 to 985 s each on 16 vCPUs (AMD EPYC)."]}